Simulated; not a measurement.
{"formula": "TbTc2", "space_group": "P6_3/mmc", "property": "surface energy and work function", "of": {"face": "(1 0 -1 0)", "termination": "Tb2Tc, with 2 Tc at 0.77 Å beneath it as cut"}, "method": {"name": "r²SCAN on a slab", "program": "our DFT code", "known_error": "In our r²SCAN tests, work functions were 0.2 eV too low on average and up to 0.7 (37 faces of 16 crystals), and five elements' mean surface energies within 21% of measurement; compounds' are untested."}, "notes": ["The surface stress is rough: in our test on one face of a metal, it went from 0.8 to 1.9 N/m with the mesh and the thickness.", "The cut breaks 33.8 Tb–Tc (3.14 to 3.15 Å), 8.4 Tb–Tb (3.29 Å) and 8.4 Tc–Tc (2.61 Å) bonds per nm², for the two new faces together.", "The slab is bare and stoichiometric. A learned potential (PET-OMat) chose its cut and starting positions, from which r²SCAN relaxed it. A reconstruction may have been missed, and no other thickness was tried.", "The remaining notes are on the crystal's structure and ground state.", "Tb is calculated as trivalent, with its 4f electrons held in the core, so their moment and levels are left out. Its PAW file is pslibrary's, regenerated with an added f projector that was set by agreement with VASP."], "structure": {"cell": {"a": 5.362, "c": 8.831}, "sites": [["Tb", "4f", "1/3", "2/3", 0.0625], ["Tc", "2a", 0, 0, 0], ["Tc", "6h", 0.829, 0.658, 0.25]], "relaxed_in": "r²SCAN", "starting_structure": "a calculated one from the Materials Project", "slab": {"atoms": 36, "thickness_A": 13.9, "surface_cell": {"a": 5.36, "b": 8.83, "gamma": 90.0}}}, "values": {"surface_energy_J_per_m2": 1.74, "work_function_eV": 3.09, "tensile_surface_stress_averaged_over_directions_N_per_m": 2.7, "outer_atoms_move_out_from_slab_middle_A": {"Tb": 0.13, "Tc": -0.41}}, "ground_state": {"method": "r²SCAN", "program": "our DFT code", "energy_above_hull_meV_per_atom": 0, "magnetic_order_without_4f_moments": "none"}, "run_times": {"this_property": ["The learned potential PET-OMat, first guess at the structure, which DFT may not use (12 atoms): 9 s on 4 vCPUs (AMD EPYC).", "The learned potential PET-OMat, screening and relaxations of candidate slabs, 3 runs (at most 112 atoms): from 80 s (1 face) to 3.8 min (12 faces) on 16 vCPUs (AMD EPYC), summing to 7.8 min.", "Our DFT code, r²SCAN relaxation in a fixed cell, 5 runs (cell with vacuum): from 55 s (24 atoms, 49 k-points, 5 steps) to 6.5 min (36 atoms, 28 k-points, 11 steps) on 16 vCPUs, summing to 12 min.", "Our DFT code, r²SCAN single point, 10 runs: from 10 s (12 atoms, 968 k-points) to 6.8 min (72 atoms, 36 k-points, cell with vacuum) on 16 vCPUs, summing to 21 min.", "Together these used 11 vCPU-hours.", "These runs were for 5 cuts of its faces together."]}}